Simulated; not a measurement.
{"material": "amorphous Be₀.₈Al₀.₂O₁.₁ on monolayer MoS₂", "family": "amorphous insulators on monolayer channels", "design": {"channel": "MoS2", "host": "Be", "guest": "Al", "share": 0.2, "nitrogen": 0}, "what": "one cell of amorphous Be₀.₈Al₀.₂O₁.₁", "formula": "Al14Be56O77", "method": "Quenched from the melt with the learned potential PET-MAD, which also gave the vibrations, and relaxed with its cell in r²SCAN (our DFT code). The gap with vibrations is from one snapshot, so its difference from the gap at rest is noisy. A gap is at Γ. It passes over one filled level for every 20 anions, and up to as many empty ones that are spread over fewer than ten atoms. The optical permittivity is from r²SCAN in VASP.", "check_against_measurements": {"summary": "This method failed its check, against 20 barriers for holes by photoemission on MoS₂ and WS₂ of one or more layers. A change of insulator was 1.31 eV off (root mean square), where 0.5 was allowed and predicting no change gives 1.28. The values were 1.0 eV off, and the worst, one each of TiO₂ and ZnO, 2.5 eV. Three changes of channel on silica were 0.95 eV off, against 0.57. Six conduction edges by internal photoemission were from 0.4 eV too low to 1.4 eV too high. These figures are from before hydrogen was tethered to the anions in the melt. The channel's gap, which the barrier for electrons subtracts, is unchecked, as are the density, the permittivity and the bonds.", "properties": {}}, "caveats": ["By our own rule, a cell is partly crystallised if its cations' strongest Bragg peak is over half a perfect crystal's. Glassy ones have 0.15 to 0.4 of it, and some lie between.", "The hybrid's gaps of these glasses can miss those of real films by about 2 eV either way. Silica's is 9.9 eV against a measured 8.9 (Afanas'ev and Stesmans, 2000)."], "quench_ps": 15.0, "partly_crystallised": false, "density_g_cm3": 2.443, "optical_permittivity_zz": 2.61, "gap_ev": {"r2scan": 5.051, "hse06": 6.194, "dielectric_dependent_pbe0": 8.259, "dielectric_dependent_pbe0_with_vibrations": 7.818}, "cations": {"Al": {"anions_around": 4.214, "median_bond_angstrom": 1.777}, "Be": {"anions_around": 3.357, "median_bond_angstrom": 1.58}}, "largest_force_left_ev_angstrom": 0.042, "structure_from_learned_potential": {"lattice_angstrom": [[11.295, 0.0, 0.0], [0.0, 11.295, 0.0], [0.0, 0.0, 11.295]], "sites_fractional": [["O", 0.4791, 0.8969, 0.5224], ["O", 0.3308, 0.1359, 0.6639], ["Be", 0.534, 0.7921, 0.0222], ["O", 0.7834, 0.0577, 0.234], ["Be", 0.5764, 0.9835, 0.5574], ["O", 0.2843, 0.3157, 0.8734], ["O", 0.0174, 0.5639, 0.5697], ["O", 0.4572, 0.5017, 0.44], ["Be", 0.1206, 0.4023, 0.2535], ["O", 0.8736, 0.4139, 0.6661], ["Be", 0.6111, 0.8821, 0.8037], ["Be", 0.5056, 0.7588, 0.4864], ["O", 0.8432, 0.9963, 0.0143], ["Be", 0.9193, 0.445, 0.3616], ["O", 0.9291, 0.013, 0.7121], ["Be", 0.7843, 0.5562, 0.3047], ["Be", 0.1874, 0.9872, 0.9483], ["O", 0.7083, 0.9877, 0.6074], ["O", 0.2366, 0.5134, 0.5261], ["O", 0.3361, 0.5213, 0.7481], ["Al", 0.23, 0.4576, 0.8427], ["Be", 0.3177, 0.4962, 0.4173], ["Al", 0.5197, 0.405, 0.5474], ["Be", 0.3806, 0.1887, 0.1401], ["O", 0.8588, 0.4619, 0.234], ["Be", 0.511, 0.8399, 0.2672], ["O", 0.0843, 0.4395, 0.7937], ["Be", 0.4444, 0.8164, 0.6539], ["O", 0.0401, 0.3108, 0.1853], ["O", 0.4263, 0.2705, 0.4707], ["O", 0.4399, 0.5104, 0.1306], ["Be", 0.7925, 0.3081, 0.7071], ["Be", 0.665, 0.0242, 0.2925], ["O", 0.0652, 0.1631, 0.3751], ["Be", 0.1025, 0.4695, 0.5085], ["Be", 0.1283, 0.5938, 0.3034], ["O", 0.8291, 0.7911, 0.4327], ["Be", 0.3419, 0.275, 0.3606], ["Be", 0.9453, 0.8433, 0.4778], ["Al", 0.9976, 0.1152, 0.8079], ["O", 0.1733, 0.8285, 0.8877], ["O", 0.1107, 0.2003, 0.7451], ["O", 0.7004, 0.3038, 0.8127], ["Be", 0.1273, 0.8189, 0.3776], ["O", 0.8317, 0.5459, 0.4349], ["Be", 0.0122, 0.2657, 0.4531], ["O", 0.1842, 0.7024, 0.7093], ["Be", 0.8026, 0.2841, 0.9002], ["Be", 0.663, 0.5846, 0.1781], ["O", 0.4956, 0.3128, 0.6765], ["Be", 0.7994, 0.9633, 0.7075], ["Be", 0.8344, 0.6222, 0.7595], ["Be", 0.775, 0.6735, 0.4904], ["Be", 0.0263, 0.9331, 0.6595], ["Be", 0.014, 0.5282, 0.8755], ["O", 0.3549, 0.1756, 0.2711], ["O", 0.5724, 0.1114, 0.3395], ["O", 0.0685, 0.7247, 0.0802], ["O", 0.5567, 0.517, 0.6642], ["O", 0.1566, 0.9609, 0.6766], ["O", 0.0649, 0.4752, 0.3617], ["O", 0.4656, 0.83, 0.1299], ["O", 0.5195, 0.9635, 0.88], ["O", 0.6347, 0.5235, 0.3014], ["Be", 0.2473, 0.0422, 0.6052], ["O", 0.8899, 0.318, 0.4161], ["O", 0.4017, 0.3014, 0.0755], ["Be", 0.4136, 0.3199, 0.9358], ["Be", 0.6345, 0.3874, 0.3087], ["O", 0.4818, 0.4431, 0.9025], ["Al", 0.6394, 0.6501, 0.6671], ["Al", 0.0166, 0.3351, 0.7009], ["Be", 0.2207, 0.8589, 0.7462], ["Be", 0.9731, 0.0386, 0.0383], ["Be", 0.5536, 0.2038, 0.4413], ["O", 0.2487, 0.0331, 0.4692], ["O", 0.6419, 0.8892, 0.2868], ["O", 0.5553, 0.1237, 0.5642], ["O", 0.7578, 0.6709, 0.2249], ["Al", 0.3071, 0.5027, 0.2025], ["O", 0.2786, 0.6032, 0.3209], ["O", 0.9072, 0.8597, 0.2136], ["Al", 0.2591, 0.1821, 0.7949], ["O", 0.0684, 0.7165, 0.3092], ["O", 0.1566, 0.5167, 0.1638], ["O", 0.0015, 0.074, 0.1661], ["Al", 0.2955, 0.6117, 0.629], ["Al", 0.6631, 0.6598, 0.9507], ["O", 0.7154, 0.6229, 0.8158], ["Be", 0.1512, 0.8143, 0.0253], ["Be", 0.7686, 0.8997, 0.9499], ["O", 0.4917, 0.212, 0.8806], ["O", 0.8119, 0.3047, 0.038], ["O", 0.6404, 0.3293, 0.4402], ["O", 0.9828, 0.4997, 0.0074], ["O", 0.6091, 0.3285, 0.1874], ["O", 0.4759, 0.7253, 0.3488], ["O", 0.0592, 0.0466, 0.9348], ["O", 0.5714, 0.7879, 0.7136], ["Be", 0.4371, 0.2026, 0.6058], ["Be", 0.446, 0.0809, 0.3043], ["O", 0.2889, 0.0511, 0.8807], ["O", 0.6785, 0.8076, 0.005], ["Be", 0.1188, 0.0429, 0.4188], ["O", 0.9618, 0.6379, 0.8033], ["O", 0.4026, 0.7059, 0.5759], ["Be", 0.3384, 0.7158, 0.3632], ["Al", 0.0301, 0.6791, 0.6663], ["O", 0.4227, 0.0699, 0.0857], ["O", 0.6257, 0.6748, 0.4984], ["Be", 0.551, 0.5976, 0.393], ["Be", 0.0069, 0.7648, 0.1966], ["Be", 0.7602, 0.0635, 0.0988], ["Be", 0.4682, 0.481, 0.7686], ["Be", 0.0933, 0.5842, 0.0525], ["O", 0.7448, 0.9103, 0.818], ["Be", 0.4948, 0.3813, 0.1317], ["O", 0.7706, 0.2241, 0.5984], ["Al", 0.5279, 0.0944, 0.9707], ["Al", 0.7774, 0.8085, 0.2858], ["O", 0.2785, 0.3877, 0.3118], ["Be", 0.3331, 0.9304, 0.4252], ["Al", 0.3583, 0.9396, 0.1419], ["Be", 0.5014, 0.5451, 0.0033], ["Be", 0.6888, 0.1217, 0.6015], ["Be", 0.5673, 0.288, 0.7948], ["Be", 0.9072, 0.9949, 0.224], ["O", 0.9839, 0.8147, 0.6081], ["O", 0.6563, 0.1357, 0.0499], ["O", 0.0438, 0.924, 0.4168], ["O", 0.9075, 0.2452, 0.8154], ["O", 0.2186, 0.9231, 0.0783], ["O", 0.2594, 0.816, 0.4016], ["Be", 0.7764, 0.2973, 0.4834], ["O", 0.6488, 0.546, 0.0525], ["O", 0.5048, 0.6782, 0.9535], ["Al", 0.923, 0.3958, 0.1096], ["O", 0.1817, 0.5849, 0.9302], ["Be", 0.1824, 0.6971, 0.8525], ["Be", 0.0348, 0.1836, 0.2403], ["O", 0.4024, 0.9511, 0.2969], ["O", 0.8026, 0.64, 0.6268], ["Be", 0.6908, 0.265, 0.0967], ["Be", 0.8819, 0.5229, 0.572], ["O", 0.3558, 0.8753, 0.7393], ["O", 0.0743, 0.3342, 0.5535], ["Be", 0.389, 0.9684, 0.8283]]}, "structure_after_r2scan": {"lattice_angstrom": [[11.139, 0.057, -0.023], [0.057, 11.387, -0.009], [-0.023, -0.009, 11.33]], "sites_fractional": [["O", 0.4755, 0.898, 0.5209], ["O", 0.3331, 0.1342, 0.6649], ["Be", 0.5322, 0.7877, 0.0247], ["O", 0.7835, 0.0601, 0.2359], ["Be", 0.5725, 0.9849, 0.5581], ["O", 0.2836, 0.3157, 0.8733], ["O", 0.018, 0.562, 0.5708], ["O", 0.4595, 0.5025, 0.4402], ["Be", 0.1213, 0.4033, 0.2532], ["O", 0.8718, 0.41, 0.6611], ["Be", 0.6129, 0.8813, 0.8041], ["Be", 0.5048, 0.7592, 0.4877], ["O", 0.841, 0.9954, 0.0173], ["Be", 0.9197, 0.4436, 0.3614], ["O", 0.9286, 0.014, 0.7122], ["Be", 0.7849, 0.5575, 0.3062], ["Be", 0.1876, 0.0011, 0.9561], ["O", 0.7055, 0.9856, 0.6111], ["O", 0.239, 0.514, 0.5239], ["O", 0.3359, 0.5192, 0.7464], ["Al", 0.2304, 0.457, 0.8419], ["Be", 0.3199, 0.4974, 0.4153], ["Al", 0.5208, 0.4056, 0.5478], ["Be", 0.38, 0.1873, 0.14], ["O", 0.8584, 0.4621, 0.2343], ["Be", 0.5104, 0.8406, 0.2677], ["O", 0.0827, 0.4376, 0.7936], ["Be", 0.4433, 0.8142, 0.6579], ["O", 0.0414, 0.3113, 0.1856], ["O", 0.4242, 0.2717, 0.4691], ["O", 0.4392, 0.5076, 0.1276], ["Be", 0.7945, 0.3038, 0.7069], ["Be", 0.6639, 0.0252, 0.2932], ["O", 0.0679, 0.1631, 0.3746], ["Be", 0.1042, 0.4695, 0.5081], ["Be", 0.1263, 0.5944, 0.3039], ["O", 0.829, 0.7898, 0.432], ["Be", 0.3394, 0.2754, 0.3586], ["Be", 0.9441, 0.8449, 0.4779], ["Al", 0.9981, 0.1167, 0.8057], ["O", 0.1698, 0.8225, 0.8843], ["O", 0.1116, 0.2002, 0.7427], ["O", 0.6993, 0.3034, 0.8112], ["Be", 0.1262, 0.8198, 0.3783], ["O", 0.8313, 0.5452, 0.4361], ["Be", 0.0158, 0.2659, 0.4524], ["O", 0.1841, 0.6997, 0.707], ["Be", 0.8024, 0.2855, 0.8996], ["Be", 0.6664, 0.5827, 0.1768], ["O", 0.4932, 0.314, 0.6753], ["Be", 0.7998, 0.9606, 0.7095], ["Be", 0.8348, 0.6278, 0.7609], ["Be", 0.7757, 0.674, 0.4909], ["Be", 0.0261, 0.9329, 0.6599], ["Be", 0.0144, 0.5281, 0.8754], ["O", 0.3496, 0.1753, 0.2699], ["O", 0.5693, 0.1118, 0.3398], ["O", 0.0701, 0.7263, 0.0802], ["O", 0.5588, 0.5156, 0.664], ["O", 0.1571, 0.9606, 0.6779], ["O", 0.065, 0.4758, 0.3618], ["O", 0.4624, 0.8279, 0.1309], ["O", 0.5223, 0.9669, 0.8779], ["O", 0.6349, 0.5244, 0.3006], ["Be", 0.2489, 0.0404, 0.6075], ["O", 0.8913, 0.3174, 0.415], ["O", 0.4044, 0.2979, 0.0747], ["Be", 0.4142, 0.3189, 0.9354], ["Be", 0.636, 0.389, 0.3101], ["O", 0.4826, 0.4408, 0.9016], ["Al", 0.6386, 0.6495, 0.667], ["Al", 0.0182, 0.3348, 0.6983], ["Be", 0.2195, 0.8596, 0.7511], ["Be", 0.971, 0.0413, 0.0391], ["Be", 0.5533, 0.2052, 0.4406], ["O", 0.2509, 0.0312, 0.472], ["O", 0.6421, 0.891, 0.2857], ["O", 0.5551, 0.1248, 0.5626], ["O", 0.7591, 0.6708, 0.2256], ["Al", 0.3066, 0.5047, 0.2012], ["O", 0.2794, 0.604, 0.3196], ["O", 0.9076, 0.8615, 0.2137], ["Al", 0.2615, 0.1835, 0.7946], ["O", 0.067, 0.7175, 0.3104], ["O", 0.1538, 0.5186, 0.164], ["O", 0.0026, 0.0753, 0.1664], ["Al", 0.2966, 0.6106, 0.6284], ["Al", 0.6638, 0.6587, 0.9513], ["O", 0.7149, 0.6228, 0.8162], ["Be", 0.1497, 0.8158, 0.0199], ["Be", 0.7684, 0.898, 0.9524], ["O", 0.4901, 0.2106, 0.8779], ["O", 0.8125, 0.3049, 0.0373], ["O", 0.6416, 0.3301, 0.4413], ["O", 0.98, 0.5014, 0.0071], ["O", 0.6109, 0.3297, 0.1894], ["O", 0.4766, 0.7264, 0.3494], ["O", 0.0576, 0.0528, 0.9362], ["O", 0.5726, 0.7878, 0.7143], ["Be", 0.4354, 0.2043, 0.6042], ["Be", 0.4408, 0.0806, 0.3071], ["O", 0.2887, 0.0535, 0.8812], ["O", 0.6774, 0.8056, 0.005], ["Be", 0.1203, 0.0428, 0.4195], ["O", 0.9641, 0.639, 0.8027], ["O", 0.4036, 0.7063, 0.5785], ["Be", 0.3379, 0.7163, 0.3608], ["Al", 0.029, 0.6791, 0.6638], ["O", 0.4216, 0.0687, 0.0853], ["O", 0.626, 0.6752, 0.4995], ["Be", 0.5521, 0.5983, 0.3933], ["Be", 0.0077, 0.7662, 0.1963], ["Be", 0.7585, 0.0645, 0.1014], ["Be", 0.4695, 0.4782, 0.7674], ["Be", 0.0918, 0.5857, 0.052], ["O", 0.749, 0.9053, 0.8197], ["Be", 0.4943, 0.3796, 0.132], ["O", 0.7741, 0.2191, 0.5977], ["Al", 0.5268, 0.0953, 0.9701], ["Al", 0.778, 0.8079, 0.285], ["O", 0.2797, 0.3896, 0.3087], ["Be", 0.3371, 0.9277, 0.4298], ["Al", 0.3567, 0.9404, 0.142], ["Be", 0.5021, 0.5423, 0.0017], ["Be", 0.6898, 0.1193, 0.601], ["Be", 0.5655, 0.2863, 0.793], ["Be", 0.9089, 0.9958, 0.2256], ["O", 0.9827, 0.8156, 0.608], ["O", 0.6548, 0.1382, 0.0513], ["O", 0.0422, 0.926, 0.4165], ["O", 0.907, 0.2459, 0.8133], ["O", 0.2162, 0.9252, 0.0746], ["O", 0.2596, 0.8157, 0.4029], ["Be", 0.7787, 0.2964, 0.4856], ["O", 0.6518, 0.545, 0.0516], ["O", 0.5032, 0.6756, 0.9546], ["Al", 0.9226, 0.3973, 0.1091], ["O", 0.1798, 0.5829, 0.9287], ["Be", 0.1791, 0.6933, 0.8493], ["Be", 0.0367, 0.1846, 0.2401], ["O", 0.4007, 0.9515, 0.2966], ["O", 0.8042, 0.6407, 0.6277], ["Be", 0.6913, 0.2651, 0.0979], ["Be", 0.8818, 0.5209, 0.5729], ["O", 0.356, 0.8752, 0.7431], ["O", 0.0785, 0.3346, 0.5521], ["Be", 0.3897, 0.9699, 0.829]]}, "run_times": ["r²SCAN and HSE06 on the channel in our DFT code, 2 runs (3 to 12 atoms): 8 to 30 s each on 16 vCPUs (AMD EPYC, Intel Xeon).", "melt, quench and vibrations of the glass with PET-MAD, 6 runs (147 atoms): 2,526 to 6,368 s each on 4 vCPUs (AMD EPYC).", "r²SCAN relaxation of the glass in our DFT code, 6 runs (147 atoms): 114 to 233 s each on 16 vCPUs (AMD EPYC).", "levels of the glass in our DFT code, once with HSE06 and twice with dielectric-dependent PBE0, 6 runs (147 atoms): 139 to 283 s each on 16 vCPUs (AMD EPYC, Intel Xeon).", "melt and quench of the film with PET-MAD, 16 runs (180 atoms): 2,249 to 5,730 s each on 4 vCPUs (AMD EPYC, Intel Xeon).", "relaxation of the sheet on the film with PET-MAD and D3, 16 runs (216 atoms): 363 to 1,248 s each on 4 vCPUs (AMD EPYC).", "r²SCAN+rVV10 relaxation of the stack in our DFT code, 16 runs (216 atoms): 49 to 238 s each on 16 vCPUs (AMD EPYC, Intel Xeon)."]}